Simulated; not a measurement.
{"title": "Sb dissolved in CuAl₂", "series": ["Guests in CuAl₂, on the Al site", "Guests in CuAl₂, on the Cu site", "Sb in intermetallic compounds, on a host atom's site"], "method": "Plane-wave PAW DFT in our DFT code, in a neutral periodic cell of the ideal crystal, of fixed size, at 0 K, with no zero-point energy or spin–orbit coupling. The learned potential PET-MAD-S 1.6 proposed starting structures, and gives none of the values. r²SCAN relaxed them with quicker settings: a 2×2×2 k-mesh, a smearing of 0.2 eV, coarser grids, larger cores for a host's late metals, and plane waves that fade out around 390 eV. r²SCAN's energies are single points at those structures, on a 6×6×5 mesh (interpolated from a coarser one) with that cutoff at 450 eV and a search for lower electronic and magnetic states, and are extrapolated from a smearing of 0.1 eV to none. PBEsol, RPBE and optB86b-vdW gave single points on the coarse mesh, with spin only where r²SCAN has moments and with those structures stretched to each one's own lattice, and take r²SCAN's correction for the mesh.", "definitions": "A solution energy is that of putting one guest atom in the crystal, and is positive where that costs energy. The guest comes from rhombohedral Sb. A removed host atom goes to a reservoir at either of two limits. Each is where the host meets that pure element (face-centred cubic Cu; face-centred cubic Al) or, if that comes first, where the other element's vacancies cost nothing. Each method has its own limits, which are named as in r²SCAN. These are outer bounds, which ignore antisites, the host's other compounds and any that the guest would form. A relaxation volume is by how much the defect would swell the crystal at a fixed shape (which the bulk modulus also assumes), from the cell's pressure. The strain energy is roughly what that swelling would take off the solution energy, and hasn't been taken off. A route's highest saddle includes the making of any vacancy, and so is its activation energy in equilibrium, along its easiest direction. Routes and sites that aren't listed aren't compared, and may be lower.", "known_errors": "These solution energies haven't been checked against measurements. In compounds, activation energies were on average 51% off the measured ones, and 9 of 10 were too high. That misses our mark for the values. In tests, a final mesh 1.6 times as dense moved 9 solution energies by 0.03 eV on average (0.9% of their size, and 0.06 eV at most). Cells of twice the size moved 15 solution energies by 0.05 eV on average (1.4% of their size, and 0.19 eV at most). VASP in our DFT code's place moved 9 solution energies by 0.01 eV on average (0.3% of their size, and 0.03 eV at most).", "doubts": ["Some of these results are doubtful; see the notes after them."], "host": {"name": "CuAl₂", "structure": "the θ phase", "space_group": "I4/mcm (140)", "r²SCAN lattice constants, Å": [6.001, 6.001, 4.801], "r²SCAN bulk modulus, GPa": 114, "supercell": "96 sites, at least 12 Å from their images", "formation energy, eV per atom": {"r²SCAN": -0.16, "PBEsol": -0.17, "RPBE": -0.15, "optB86b-vdW": -0.16}, "r²SCAN mean Bader charges, e": {"Cu": -2.1, "Al": 1.06}, "r²SCAN chemical potentials, in eV from the pure elements'": {"Cu-rich": {"Cu": 0.0, "Al": -0.24}, "Al-rich": {"Cu": -0.48, "Al": 0.0}}}, "sites": {"on the Cu site": {"solution energy, eV": {"against pure Cu": {"r²SCAN": 2.57, "PBEsol": 2.23, "RPBE": 2.09, "optB86b-vdW": 2.13}, "Cu-rich": {"r²SCAN": 2.57, "PBEsol": 2.23, "RPBE": 2.09, "optB86b-vdW": 2.13}, "Al-rich": {"r²SCAN": 2.09, "PBEsol": 1.71, "RPBE": 1.63, "optB86b-vdW": 1.65}}, "agreement": "r²SCAN, PBEsol, RPBE and optB86b-vdW put its value against pure Cu from 2.09 to 2.57 eV, a spread of 19% of r²SCAN's value.", "in r²SCAN": {"guest's nearest atoms' distances, Å": {"Cu": [2.48, 2.48], "Al": [2.81, 2.81, 2.81, 2.81, 2.81, 2.81, 2.81, 2.82]}, "guest's Bader charge, e": -1.68, "guest's Bader volume, Å³": 28.9, "guest's moment, μB": 0.0, "relaxation volume, Å³": 21.9, "those distances in the perfect crystal, Å": {"Cu": [2.4, 2.4], "Al": [2.56, 2.56, 2.56, 2.56, 2.56, 2.56, 2.56, 2.56]}, "guest's distance from the site, Å": 0.0, "largest move of a host atom, Å": 0.27, "strain energy of the fixed cell, eV": 0.12, "atoms around the guest (x y z from it, Å)": "Cu 0.00 0.00 2.48; Cu 0.00 0.00 -2.48; Al 2.26 -0.99 -1.35; Al -2.26 0.98 -1.35; Al -1.00 -2.25 -1.35; Al 0.99 -2.26 1.35; Al 1.00 2.25 -1.35; Al -0.98 2.26 1.36; Al -2.25 -1.00 1.36; Al 2.26 1.00 1.36"}}, "on the Al site": {"solution energy, eV": {"against pure Al": {"r²SCAN": 0.96, "PBEsol": 0.67, "RPBE": 0.71, "optB86b-vdW": 0.73}, "Cu-rich": {"r²SCAN": 0.72, "PBEsol": 0.4, "RPBE": 0.49, "optB86b-vdW": 0.48}, "Al-rich": {"r²SCAN": 0.96, "PBEsol": 0.67, "RPBE": 0.71, "optB86b-vdW": 0.73}}, "agreement": "r²SCAN, PBEsol, RPBE and optB86b-vdW put its value against pure Al from 0.67 to 0.96 eV, a spread of 30% of r²SCAN's value.", "in r²SCAN": {"guest's nearest atoms' distances, Å": {"Cu": [2.64, 2.64, 2.64, 2.64], "Al": [2.74, 3.0, 3.0, 3.1, 3.1, 3.1, 3.1, 3.23, 3.23, 3.35, 3.35]}, "guest's moment, μB": 0.0, "relaxation volume, Å³": 9.9, "those distances in the perfect crystal, Å": {"Cu": [2.56, 2.56, 2.56, 2.56], "Al": [2.7, 2.85, 2.85, 3.07, 3.07, 3.07, 3.07, 3.19, 3.19, 3.19, 3.19]}, "guest's distance from the site, Å": 0.13, "largest move of a host atom, Å": 0.17, "strain energy of the fixed cell, eV": 0.03, "atoms around the guest (x y z from it, Å)": "Cu 2.17 0.89 -1.21; Cu 2.17 0.89 1.21; Cu -0.89 -2.17 -1.21; Cu -0.89 -2.17 1.21; Al -1.94 1.94 0.00; Al 1.22 -1.22 -2.46; Al 1.22 -1.22 2.46; Al 0.09 1.85 -2.48; Al -1.85 -0.09 -2.48; Al -1.85 -0.09 2.48; Al 0.09 1.85 2.48; Al 1.23 2.99 0.00; Al -2.99 -1.23 0.00; Al 3.12 -1.21 0.00; Al 1.21 -3.13 0.00"}}}, "compared": {"Cu-rich": {"lowest of these sites": {"r²SCAN": "Al site", "PBEsol": "Al site", "RPBE": "Al site", "optB86b-vdW": "Al site"}, "each route's highest saddle over the guest on its lowest site, eV": {"by Al vacancies": {"r²SCAN": 1.55, "PBEsol": 1.71, "RPBE": 1.5, "optB86b-vdW": 1.57}}}, "Al-rich": {"lowest of these sites": {"r²SCAN": "Al site", "PBEsol": "Al site", "RPBE": "Al site", "optB86b-vdW": "Al site"}, "each route's highest saddle over the guest on its lowest site, eV": {"by Al vacancies": {"r²SCAN": 1.79, "PBEsol": 1.98, "RPBE": 1.72, "optB86b-vdW": 1.81}}}}, "notes_on_the_results": {"doubts": ["The route by Al vacancies has doubts, which its own record lists."]}, "run_times": ["r²SCAN relaxation of the perfect supercell, in our DFT code (96 atoms): 31 s on 16 vCPUs (AMD EPYC).", "r²SCAN single points at the full cutoff, on the fine mesh with a search for lower electronic states, and on the coarse mesh, in our DFT code (96 atoms): 420 s on 16 vCPUs (AMD EPYC).", "single points in PBEsol, RPBE, optB86b-vdW, in our DFT code (96 atoms): 53 s on 8 vCPUs (AMD EPYC).", "relaxations of a reference crystal or molecule in each functional, in our DFT code, 8 runs (1 to 6 atoms): 5 to 119 s each on 8 vCPUs (AMD EPYC).", "a search for single sites' forms with the learned potential PET-MAD-S 1.6, which only proposes structures, 2 runs (96 atoms): 65 to 88 s each on 4 vCPUs (AMD EPYC).", "r²SCAN relaxations of one site, in our DFT code, 2 runs (96 atoms): 21 to 24 s each on 8 vCPUs (AMD EPYC).", "r²SCAN single points at the full cutoff, on the fine mesh with a search for lower electronic states, and on the coarse mesh, in our DFT code, 2 runs (96 atoms): 25 to 31 s each on one H100.", "single points in PBEsol, RPBE, optB86b-vdW, in our DFT code, 2 runs (96 atoms): 10 to 14 s each on one H100."]}